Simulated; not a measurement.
{"material": "amorphous SiO₂/largely crystalline HfO₂ with an oxide layer of 75% Ac and 25% Eu", "family": "dipole layers between amorphous silica and largely crystalline hafnia", "design": {"dopant": "Eu", "codopant": "Ac", "share": 75}, "added_cations_1e14_per_cm2": {"Ac": 5.44, "Eu": 1.81}, "method": "Learned potentials made this structure. NEP89 quenched the two films, and PET-MAD relaxed them, and then, with every mass set to 25 u, melted the middle of the stack at 5000 K, held it at 3200 K for 4.5 ps, cooled it to 1400 K in 9 ps and then to 100 K, and relaxed it. r²SCAN in VASP at 420 eV (PAW, Γ point, dipole correction) then relaxed it for up to 12 steps, towards 0.12 eV/Å. Atoms tagged 0 stayed where the potentials put them, and those tagged 2 moved as one body. A threshold shift is the vacuum step of a blank, which is the same stack with a layer of HfO₂, less this stack's. The learned potential is poor for open 4f shells, so it melted Y in place of Eu, and only the DFT relaxation tells the two apart. There Eu is trivalent, with its 4f electrons held in the core, so their levels are left out of the gap. Our DFT code has no PAW file of Eu, Gd or Yb with 4f in the core, so VASP calculated these cells. The undoped ones are our DFT code's.", "check_against_measurements": "This method missed its check: for six elements, differences between mean shifts were 0.32 V off, where 0.25 was allowed and predicting no change gives 0.44. That supports a large change's direction, and not its size. The other quantities are unchecked. No measured shift was compared for Ac. No measured shift was compared for Eu.", "limits": "There is no silicon channel, gate metal or fixed charge, and the layer was put at the interface by hand. The potentials have no explicit long-range electrostatics. PET-MAD's energies favour large dipoles more than r²SCAN's do, so it probably exaggerates differences between layers. The slab's free faces can set its gap. The melt's height is fixed by an assumed volume for each oxide, which the added thickness mostly repeats.", "note": "This is one small glass. Its step scatters from glass to glass by 0.6 to 1.2 V, depending on the layer, so only the mean of many is a prediction. A state's shares are of its weight inside VASP's PAW spheres, and another division would give other shares.", "zero_of_the_shifts": "The blank only adds HfO₂ to HfO₂, which should shift nothing, yet its vacuum step lies 0.26 ± 0.05 V from that of the stack with no layer, for an unknown cause. So the zero of these shifts is unsure by about that much, and those from the blank were mostly more negative than the measured ones.", "threshold_shift_of_all_cells_V": {"mean": -0.591, "standard_error": 0.068, "cells": 127, "mean_from_the_stack_with_no_layer": -0.326}, "r2SCAN": {"vacuum_step_hafnia_less_silica_eV": -0.56, "slab_gap_eV": 4.249, "highest_filled_state_shares": {"O": 0.93, "Si": 0.0, "Hf": 0.05, "Ac": 0.02, "Eu": 0.0}, "lowest_empty_state_shares": {"O": 0.38, "Si": 0.1, "Hf": 0.21, "Ac": 0.16, "Eu": 0.16}, "threshold_shift_V": -0.779, "largest_force_left_eV_per_angstrom": 6.72, "dopants": {"Ac": {"effective_coordination_number": 5.79, "oxygen_bond_angstrom": 2.544, "share_of_its_oxygens_on_Si": 0.58, "share_of_its_oxygens_on_Hf": 0.58}, "Eu": {"effective_coordination_number": 4.37, "oxygen_bond_angstrom": 2.237, "share_of_its_oxygens_on_Si": 0.56, "share_of_its_oxygens_on_Hf": 0.44}}, "Si_O_Si_bridges": 39, "oxygens_on_one_Si": 18, "O_O_bonds": 0}, "structure_from_the_learned_potentials": {"cell_angstrom": [10.5, 10.5, 30.0], "elements": "O Si O O O O Si O O O Si O O O Si O O Si O Si O Si O O O Si O Si Si O Si Si O O O O Si O O O O O Si O O O O O Si Si Si Si O O O O O O O O Si O O Si Si Si O O Si O Si O Hf O O O Hf Hf Hf O O O Hf Hf O O O Hf Hf O O Hf O O O O Hf O O Hf Hf Hf O O O O O O Hf O Hf O O O O O Hf O Hf Hf O Hf O Hf O O O O O O Hf O Hf O O O O O Hf Hf O O O O Ac O O Ac Ac Ac O Eu O Ac Eu O O O Ac O O O O O", "tags": "10101111011001011011101010001011110111000010000100101010010000010110110022222221112212211212111112211222112221112121212121212121221122121211121111111111111111111111", "positions_angstrom": [[8.749, 1.816, 15.479], [9.276, 6.598, 8.837], [1.449, 3.269, 12.892], [2.996, 5.014, 5.12], [7.252, 2.296, 11.17], [7.552, 10.158, 13.315], [10.14, 6.229, 14.802], [9.725, 9.048, 12.357], [1.563, 6.036, 6.851], [9.064, 6.282, 10.426], [0.247, 2.394, 12.254], [9.256, 2.443, 7.404], [2.486, 1.594, 8.844], [5.005, 8.589, 10.894], [8.118, 1.306, 7.293], [9.448, 7.51, 15.586], [7.474, 5.016, 11.961], [5.619, 5.34, 8.391], [2.582, 3.598, 10.544], [4.305, 9.934, 10.417], [7.261, 3.04, 13.61], [3.418, 9.474, 7.374], [3.622, 7.663, 18.93], [8.483, 7.932, 8.318], [2.754, 5.441, 12.342], [4.455, 5.193, 5.823], [5.246, 6.572, 5.46], [1.819, 4.564, 6.187], [2.797, 3.822, 12.144], [4.248, 5.209, 7.481], [2.165, 6.828, 13.006], [1.595, 2.677, 9.654], [3.551, 7.335, 13.714], [9.404, 6.098, 13.293], [0.328, 7.123, 8.783], [7.905, 10.163, 10.727], [8.166, 9.301, 12.116], [10.367, 4.921, 15.723], [0.644, 3.569, 8.692], [4.739, 2.2, 7.537], [10.146, 8.079, 6.409], [4.772, 8.794, 6.798], [8.542, 6.315, 11.952], [6.522, 4.073, 7.872], [7.016, 1.912, 6.259], [3.622, 9.763, 8.977], [6.17, 6.789, 7.919], [5.479, 0.629, 10.426], [5.922, 2.996, 6.781], [5.887, 7.631, 6.545], [7.052, 0.944, 10.225], [8.675, 8.676, 6.893], [4.113, 3.252, 12.808], [8.685, 10.321, 6.942], [0.696, 1.832, 10.752], [0.257, 4.085, 6.084], [2.465, 3.141, 6.708], [1.198, 6.528, 14.29], [2.119, 8.528, 7.227], [7.323, 1.287, 8.708], [10.026, 3.853, 7.538], [3.101, 0.407, 6.641], [5.366, 3.873, 5.521], [7.872, 3.431, 12.168], [0.922, 7.451, 7.29], [7.441, 2.701, 15.217], [9.468, 3.369, 12.082], [9.201, 5.213, 7.938], [2.442, 7.733, 17.826], [5.363, 5.357, 9.949], [3.167, 1.871, 7.389], [7.318, 8.254, 6.055], [9.604, 2.373, 23.35], [8.249, 9.377, 24.811], [2.998, 5.873, 24.821], [8.249, 5.873, 24.812], [9.617, 5.872, 23.344], [6.947, 4.121, 24.45], [9.617, 9.374, 23.342], [9.185, 5.741, 21.112], [9.304, 0.486, 18.999], [6.263, 2.505, 17.956], [1.702, 7.623, 24.451], [6.954, 7.624, 24.442], [1.571, 6.234, 20.772], [8.19, 0.637, 22.861], [5.799, 2.375, 24.879], [8.158, 0.503, 20.679], [5.244, 2.76, 19.68], [2.941, 4.116, 22.87], [6.862, 2.159, 20.754], [1.694, 0.625, 24.458], [6.069, 1.813, 15.426], [4.316, 9.312, 21.224], [6.462, 4.537, 19.788], [5.004, 5.015, 16.694], [3.357, 9.006, 14.943], [0.546, 2.373, 24.88], [5.47, 4.121, 23.066], [2.229, 0.845, 17.463], [0.014, 5.844, 19.486], [4.364, 5.874, 23.348], [0.221, 4.121, 23.068], [5.809, 5.878, 24.87], [7.05, 9.916, 16.932], [0.489, 0.641, 16.63], [2.953, 7.626, 22.866], [5.468, 0.627, 23.066], [4.352, 2.375, 23.357], [8.988, 4.473, 18.857], [5.656, 0.722, 17.109], [3.819, 4.094, 19.164], [5.81, 9.372, 24.872], [7.656, 4.02, 16.125], [5.479, 7.625, 23.054], [1.028, 4.075, 19.592], [6.947, 0.626, 24.449], [4.35, 0.921, 18.961], [4.364, 9.375, 23.35], [0.214, 9.66, 19.545], [2.99, 2.376, 24.839], [3.023, 7.656, 20.828], [8.191, 4.114, 22.862], [8.235, 3.867, 20.726], [0.557, 5.877, 24.875], [4.927, 9.657, 14.128], [2.998, 9.376, 24.822], [3.808, 2.379, 21.186], [0.22, 0.628, 23.067], [2.939, 0.637, 22.871], [2.661, 4.395, 20.688], [9.824, 7.846, 18.994], [1.696, 4.12, 24.457], [8.241, 2.375, 24.83], [1.635, 0.894, 19.406], [0.231, 7.624, 23.058], [9.396, 2.344, 21.193], [8.204, 7.626, 22.857], [3.147, 0.421, 20.697], [6.607, 4.792, 17.671], [4.191, 5.964, 21.243], [0.556, 9.371, 24.873], [1.486, 6.395, 17.964], [7.079, 9.459, 20.043], [10.058, 2.892, 17.277], [1.711, 9.665, 14.12], [2.092, 2.757, 16.971], [9.726, 10.157, 14.82], [6.81, 7.312, 20.664], [2.775, 4.95, 16.279], [7.074, 6.696, 18.153], [1.257, 9.864, 11.971], [1.798, 9.297, 20.8], [5.197, 6.573, 11.867], [8.286, 8.22, 17.432], [1.644, 9.143, 17.958], [3.126, 7.566, 16.377], [1.705, 7.773, 11.837], [5.302, 1.097, 13.081], [3.811, 0.056, 16.423], [7.586, 7.672, 12.054], [0.002, 1.064, 13.058], [9.596, 9.607, 21.234], [3.3, 0.055, 11.521]]}, "structure_after_r2SCAN": {"cell_angstrom": [10.5, 10.5, 30.0], "elements": "O Si O O O O Si O O O Si O O O Si O O Si O Si O Si O O O Si O Si Si O Si Si O O O O Si O O O O O Si O O O O O Si Si Si Si O O O O O O O O Si O O Si Si Si O O Si O Si O Hf O O O Hf Hf Hf O O O Hf Hf O O O Hf Hf O O Hf O O O O Hf O O Hf Hf Hf O O O O O O Hf O Hf O O O O O Hf O Hf Hf O Hf O Hf O O O O O O Hf O Hf O O O O O Hf Hf O O O O Ac O O Ac Ac Ac O Eu O Ac Eu O O O Ac O O O O O", "tags": "10101111011001011011101010001011110111000010000100101010010000010110110022222221112212211212111112211222112221112121212121212121221122121211121111111111111111111111", "positions_angstrom": [[8.424, 1.87, 15.414], [9.276, 6.598, 8.837], [1.309, 3.163, 12.892], [2.996, 5.014, 5.12], [7.126, 2.213, 11.192], [7.15, 9.981, 13.207], [9.886, 6.251, 14.816], [9.493, 8.952, 12.448], [1.563, 6.036, 6.851], [9.046, 6.273, 10.409], [0.112, 2.337, 12.18], [9.256, 2.443, 7.404], [2.486, 1.594, 8.844], [4.929, 8.452, 10.903], [8.118, 1.306, 7.293], [9.061, 7.527, 15.5], [7.357, 4.965, 11.812], [5.619, 5.34, 8.391], [2.439, 3.676, 10.598], [4.265, 9.816, 10.444], [7.114, 3.165, 13.57], [3.418, 9.474, 7.374], [3.012, 7.608, 19.19], [8.483, 7.932, 8.318], [2.674, 5.397, 12.629], [4.455, 5.193, 5.823], [5.246, 6.572, 5.46], [1.819, 4.564, 6.187], [2.652, 3.807, 12.217], [4.248, 5.209, 7.481], [2.013, 6.844, 13.142], [1.576, 2.676, 9.667], [3.374, 7.543, 13.789], [9.207, 6.024, 13.277], [0.328, 7.123, 8.783], [7.882, 10.101, 10.676], [7.958, 9.189, 12.066], [10.03, 4.974, 15.792], [0.644, 3.569, 8.692], [4.739, 2.2, 7.537], [10.146, 8.079, 6.409], [4.772, 8.794, 6.798], [8.42, 6.266, 11.901], [6.522, 4.073, 7.872], [7.016, 1.912, 6.259], [3.622, 9.763, 8.977], [6.17, 6.789, 7.919], [5.44, 0.501, 10.433], [5.922, 2.996, 6.781], [5.887, 7.631, 6.545], [6.997, 0.878, 10.212], [8.675, 8.676, 6.893], [4.018, 3.198, 12.722], [8.685, 10.321, 6.942], [0.646, 1.792, 10.697], [0.257, 4.085, 6.084], [2.465, 3.141, 6.708], [0.949, 6.631, 14.357], [2.119, 8.528, 7.227], [7.323, 1.287, 8.708], [10.026, 3.853, 7.538], [3.101, 0.407, 6.641], [5.366, 3.873, 5.521], [7.76, 3.406, 12.115], [0.922, 7.451, 7.29], [7.152, 2.81, 15.187], [9.359, 3.341, 11.963], [9.201, 5.213, 7.938], [1.819, 7.797, 18.074], [5.298, 5.332, 9.931], [3.167, 1.871, 7.389], [7.318, 8.254, 6.055], [8.678, 2.42, 23.446], [7.323, 9.424, 24.906], [2.072, 5.92, 24.916], [7.322, 5.92, 24.907], [8.69, 5.919, 23.439], [6.021, 4.167, 24.545], [8.69, 9.421, 23.437], [8.381, 5.714, 21.234], [8.419, 0.596, 19.164], [5.304, 2.319, 17.847], [0.776, 7.67, 24.546], [6.027, 7.67, 24.537], [0.643, 6.178, 21.024], [7.264, 0.684, 22.956], [4.873, 2.422, 24.974], [7.26, 0.58, 20.794], [4.396, 2.629, 19.609], [2.014, 4.162, 22.965], [5.955, 2.202, 20.757], [0.768, 0.672, 24.553], [5.765, 1.955, 15.268], [3.356, 9.313, 21.36], [5.603, 4.476, 19.735], [4.462, 5.027, 16.707], [2.948, 9.018, 15.181], [-0.38, 2.42, 24.975], [4.543, 4.168, 23.161], [1.544, 0.762, 17.781], [-0.823, 5.893, 19.653], [3.438, 5.92, 23.443], [-0.706, 4.168, 23.163], [4.882, 5.925, 24.966], [6.491, 9.916, 16.986], [-0.248, 0.446, 16.972], [2.026, 7.672, 22.961], [4.542, 0.674, 23.161], [3.426, 2.422, 23.452], [8.176, 4.466, 18.98], [5.01, 0.595, 16.609], [3.012, 4.143, 19.204], [4.883, 9.419, 24.967], [7.217, 4.01, 16.267], [4.553, 7.672, 23.149], [0.306, 4.168, 19.556], [6.021, 0.673, 24.544], [3.312, 0.895, 19.179], [3.437, 9.422, 23.445], [-0.689, 9.757, 19.676], [2.064, 2.423, 24.934], [1.977, 7.709, 20.963], [7.265, 4.161, 22.957], [7.308, 3.939, 20.832], [-0.369, 5.924, 24.97], [4.558, 10.248, 15.063], [2.072, 9.423, 24.917], [2.97, 2.48, 21.276], [-0.706, 0.674, 23.162], [2.013, 0.684, 22.966], [1.881, 4.409, 20.79], [9.062, 7.882, 19.082], [0.769, 4.167, 24.552], [7.314, 2.422, 24.925], [0.68, 0.959, 19.652], [-0.695, 7.671, 23.152], [8.478, 2.442, 21.323], [7.278, 7.672, 22.952], [2.23, 0.483, 20.851], [5.994, 4.743, 17.762], [3.237, 5.983, 21.352], [-0.37, 9.418, 24.968], [0.816, 6.518, 18.289], [6.058, 9.649, 20.291], [9.45, 2.807, 17.526], [1.428, 9.743, 14.19], [1.411, 2.612, 17.141], [9.43, 10.196, 14.822], [5.468, 7.497, 20.516], [2.142, 4.848, 16.933], [6.396, 6.673, 18.15], [1.067, 9.756, 11.984], [0.839, 9.334, 20.994], [5.026, 6.399, 11.932], [7.712, 8.125, 17.316], [1.032, 9.17, 18.368], [2.454, 7.678, 16.595], [1.552, 7.656, 11.865], [5.116, 1.068, 13.065], [2.991, -0.14, 16.795], [7.404, 7.578, 11.952], [-0.268, 1.018, 12.947], [8.69, 9.667, 21.338], [3.252, -0.102, 11.575]]}, "run_times": ["melt and quench of 2 cells with the learned potential PET-MAD, 64 runs (164 atoms): 3,180 to 7,196 s each on 4 vCPUs (AMD EPYC).", "r²SCAN relaxation in VASP, 128 runs (164 atoms): 1,221 to 12,076 s each on 16 vCPUs (AMD EPYC, Intel Xeon).", "HSE06 single point in VASP, 4 runs (164 atoms): 1,514 to 2,201 s each on 16 vCPUs (AMD EPYC)."]}